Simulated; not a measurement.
{"formula": "Ni3CdN", "space_group": "Pm-3m", "property": "Bader charges", "method": {"name": "r²SCAN, with Bader's analysis of the density", "program": "our DFT code", "known_error": "In our tests on over 100 crystals, our DFT code's and VASP's mean charges of an element differed by 0.01 e in the median, and by about 0.3 e at most, in perchlorates, where our DFT code's match a calculation with all the electrons."}, "notes": ["A Bader charge is not an oxidation state: in a salt it's usually smaller, and in an alloy it also counts how the atoms share the space.", "Our own script averages the atoms' charges, and gives any maximum of the density on a bond between two like atoms of a non-metal or metalloid to those atoms.", "Electrons between the atoms, as in an electride, count as an atom's unless the density has a maximum there."], "structure": {"cell": {"a": 3.817}, "sites": [["Ni", "3c", 0, 0.5, 0.5], ["Cd", "1a", 0, 0, 0], ["N", "1b", 0.5, 0.5, 0.5]], "relaxed_in": "r²SCAN", "starting_structure": "a measured one from the Crystallography Open Database"}, "values": {"mean_charges_e": {"Ni": 0.34, "Cd": 0.24, "N": -1.24}, "mean_basin_volumes_Å3": {"Ni": 10.7, "Cd": 15.5, "N": 8.1}}, "ground_state": {"method": "r²SCAN", "program": "our DFT code", "energy_above_hull_meV_per_atom": 0, "magnetic_order": "none"}, "run_times": {"this_property": ["Our DFT code, r²SCAN single point with Bader charges (5 atoms, 1,458 k-points): 8 s on 4 vCPUs (AMD EPYC)."]}}